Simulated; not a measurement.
{"formula": "Rb2KNaO2", "space_group": "Ibam", "property": "relaxed structure and formation energy", "method": {"name": "r²SCAN", "program": "dft", "known_error": "On oxides and halides in our tests, it missed measured formation enthalpies by 0.07 eV per atom and volumes by 1% on average. Its competing phases and elements may have used any of our builds. Put on one zero, their energies agreed within 0.13 meV per atom in nine of ten, but about one magnetic run in fifty ended in another state."}, "notes": ["A learned potential took the relaxation's first steps, and DFT finished it. No distortion of lower symmetry was looked for, except any that an order of spins or orbitals brings, so the crystal may be unstable against one.", "The hull is built from a list of measured and predicted phases of these elements, in the same method. Most of those were relaxed by a learned potential and then loosely by DFT, which in a few left the potential's cell as it was.", "The formation energy is relative to bcc Rb, bcc K, bcc Na and O₂ molecules.", "Our list of phases has no other structure of this formula, so none was compared.", "The gap in r²SCAN is typically 20 to 30% too narrow, by our tests."], "values": {"formation_energy_eV_per_atom": -1.146, "energy_above_hull_meV_per_atom": 17, "cohesive_energy_eV_per_atom": 2.66, "band_gap_eV": 2.41, "gap_is_direct": true, "least_direct_gap_eV": 2.41, "density_g_per_cm3": 3.62, "volume_Å3_per_atom": 20.24, "magnetic_order": "none", "dimensions_of_bonding": 3, "is_polar": false, "nearest_neighbours_Å": {"Na–O": 2.42, "K–O": 2.69, "Rb–O": 2.78}, "neighbours": {"Rb": "4 O (1 at 2.78, 1 at 2.83 and 2 at 3.17 Å) and 2 Na at 3.10 Å [RbO₄, with angles of 84, 109, 123 and 141°; 2 more O at 3.74 to 3.82 Å]", "K": "4 O at 2.69 Å [KO₄ tetrahedron, angles 96 to 120°]", "Na": "4 O at 2.42 Å [NaO₄ tetrahedron, angles 104 to 113°]", "O": "2 Na at 2.42 Å (76° apart), 2 K at 2.69 Å and 4 Rb (1 at 2.78, 1 at 2.83 and 2 at 3.17 Å)"}, "shortest_distances_of_other_pairs_Å": {"K–K": 2.98, "Na–Na": 2.98, "K–Na": 3.15, "Rb–K": 3.4, "Rb–Rb": 3.47}, "lowest_mixture_of_other_formulas": [{"formula": "RbNaO", "space_group": "P4/nmm", "share_of_atoms": 0.5, "formation_energy_eV_per_atom": -1.214, "structure_is_from": "the Materials Project"}, {"formula": "K2O", "space_group": "Fm-3m", "share_of_atoms": 0.25, "formation_energy_eV_per_atom": -1.167, "structure_is_from": "the Materials Project"}, {"formula": "Rb2O", "space_group": "Fm-3m", "share_of_atoms": 0.25, "formation_energy_eV_per_atom": -1.059, "structure_is_from": "the Materials Project"}], "energy_above_that_mixture_meV_per_atom": 17}, "structure": {"cell": {"a": 6.292, "b": 12.94, "c": 5.967}, "sites": [["Rb", "8j", 0.2008, 0.3145, 0], ["K", "4a", 0, 0, 0.25], ["Na", "4b", 0.5, 0, 0.25], ["O", "8j", 0.2156, 0.6032, 0]], "relaxed_in": "r²SCAN", "before_relaxation": {"source": "a calculated one from the Alexandria database", "space_group": "Ibam", "cell": {"a": 6.463, "b": 13.097, "c": 6.139}, "sites": [["Rb", "8j", 0.1882, 0.3117, 0], ["K", "4a", 0, 0, 0.25], ["Na", "4b", 0.5, 0, 0.25], ["O", "8j", 0.2152, 0.6029, 0]]}}, "notes_on_the_results": {"notes": ["Through its 4 O, Na shares edges with 2 Na. That count leaves out Rb and K.", "No moments survive from a start with parallel spins.", "The band gap is direct, at Γ."]}, "run_times": {"relaxation_and_ground_state": ["The learned potential PET-MAD, first guess at the structure, which DFT may not use (12 atoms): 12 s on 4 vCPUs (AMD EPYC).", "r²SCAN single point, 2 runs (12 atoms): 9 s (147 k-points) and 13 s (36 k-points, spin-polarised) on 4 vCPUs.", "r²SCAN relaxation (12 atoms, 36 k-points, 7 steps): 11 s on 4 vCPUs (AMD EPYC).", "r²SCAN single point with band energies, 2 runs (12 atoms, 36 k-points): 9 s (bands at 62 k-points) and 9 s (bands at 4 k-points) on 4 vCPUs.", "Together these used 4.2 vCPU-minutes."]}}